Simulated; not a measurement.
{"formula": "TiNb4Mo3", "space_group": "Pmmm", "property": "orbital make-up of the electronic states", "method": {"name": "r²SCAN, with Löwdin's projections of the states", "program": "our DFT code", "known_error": "In our tests on 61 crystals, our DFT code and VASP agreed within 0.05 eV on a centre and 1 point on a share nine times in ten, but another choice of orbitals often changes a share by 10 to 60% of itself, and typically moves a centre by 0.1 eV, or by 0.3 for an early metal's d and 0.7 for a metal's p."}, "notes": ["Our DFT code projects the states on free atoms' orbitals, made orthogonal by Löwdin's method, and our own script averages over energy, so counts and shares are approximate.", "A shell's centre is the mean energy of the middle 80% of its filled states, over all its element's atoms, and its marks are the means around their 10% and 90% points. Its count includes its share of the bonds, so a formally empty shell has one too.", "Energies are from the Fermi level, and states are counted down to −17 eV. A shell may have gaps between its marks, so its centre is a mean and needn't be a level. Weight in a distant band can pull a mark far out, and the centre too.", "Densities of states are of both spins, and are converged to about 5%, except beside narrow peaks and in dips. Those at the Fermi level are averaged over about 0.1 eV, so beside a steep edge they take in its tail.", "The rest of the states lies in shells that aren't named, such as most elements' outer s, or in no orbital, as between the atoms. Most metals' empty p shells aren't projected on, so their neighbours' counts and shares take in part of that weight."], "values": {"filled_shells": {"Ti 3d": {"electrons_per_atom": 2.8, "centre_eV": -1.32, "lower_mark_eV": -3.1, "upper_mark_eV": -0.2}, "Nb 4d": {"electrons_per_atom": 4.2, "centre_eV": -1.99, "lower_mark_eV": -3.7, "upper_mark_eV": -0.5}, "Mo 4d": {"electrons_per_atom": 5.3, "centre_eV": -1.99, "lower_mark_eV": -3.6, "upper_mark_eV": -0.6}}, "states_at_the_fermi_level_per_eV_per_atom": 0.94, "mean_states_per_eV_per_atom_in_ranges_from_the_fermi_level": {"−1.5 to 0 eV": 1.27, "−0.3 to 0 eV": 0.97, "0 to 0.3 eV": 0.92, "0 to 1.5 eV": 0.61}, "shares_at_the_fermi_level_percent": {"Nb 4d": 40, "Mo 4d": 24, "Ti 3d": 22, "the rest": 14}, "states_at_the_fermi_level_per_eV_per_atom_of_its_element": {"Ti 3d": 1.69, "Nb 4d": 0.75, "Mo 4d": 0.6}}, "structure": {"cell": {"a": 3.226, "b": 4.581, "c": 9.114}, "sites": [["Ti", "1a", 0, 0, 0], ["Nb", "1f", 0.5, 0.5, 0], ["Nb", "1h", 0.5, 0.5, 0.5], ["Nb", "2s", 0.5, 0, 0.2575], ["Mo", "1c", 0, 0, 0.5], ["Mo", "2r", 0, 0.5, 0.2454]], "relaxed_in": "r²SCAN", "starting_structure": "a calculated one from the Alexandria database"}, "ground_state": {"method": "r²SCAN", "program": "our DFT code", "energy_above_hull_meV_per_atom": 22, "magnetic_order": "none"}, "notes_on_the_results": {"notes": ["Within 1.5 eV of the Fermi level the density of states, per eV and atom and averaged over about 0.1 eV, is highest (1.71) at −0.75 eV. It stays above half of that from −2.28 to +0.23 eV, which reaches beyond those 1.5 eV. Within 1.5 eV of the Fermi level it is lowest (0.43) at +0.70 eV."]}, "run_times": {"this_property": ["Our DFT code, r²SCAN single point with density of states (8 atoms, 352 k-points, 2,240-point k-mesh for the density of states): 20 s on 16 vCPUs (AMD EPYC)."]}}